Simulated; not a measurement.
{"formula": "Cd5SeS4", "space_group": "R3m", "property": "point defect", "of": {"defect": "Li on Cd's site", "site": ["Cd", "3a", 0, 0, 0.3987]}, "method": {"name": "HSE06 supercell at one k-point, with the atoms held where r²SCAN+rVV10 left them after a search in PBEsol, and corrected for its size", "program": "VASP 6.6.1, with our DFT code for the band gap and the permittivities, and pydefect 0.10.1 for the correction", "known_error": "Only two deep acceptors' levels were checked, which were 0.06 and 0.13 eV deeper than measured."}, "notes": ["This Li has no valence electron left to give once the defect's charge is −1, so at +1 the further holes are on the host's atoms, some of which may have formed a new bond. Only the nearest neighbours are listed, so longer bonds may be left out.", "The remaining notes are on the crystal's structure and ground state.", "The gap in r²SCAN+rVV10 is typically 20 to 30% too narrow, by our tests."], "caution": "Some of these results are doubtful; see the notes after them.", "values": {"host_band_gap_eV": 1.71, "stable_charges": [1, 0, -1], "transition_levels": [{"charges": "+1/0", "above_valence_band_eV": 0.1, "below_conduction_band_eV": 1.62}, {"charges": "0/-1", "above_valence_band_eV": 0.14, "below_conduction_band_eV": 1.57, "kind": "shallow acceptor"}]}, "structure": {"cell": {"a": 4.171, "c": 51.133}, "sites": [["Cd", "3a", 0, 0, 0], ["Cd", "3a", 0, 0, 0.1965], ["Cd", "3a", 0, 0, 0.3987], ["Cd", "3a", 0, 0, 0.5955], ["Cd", "3a", 0, 0, 0.7976], ["Se", "3a", 0, 0, 0.6471], ["S", "3a", 0, 0, 0.0494], ["S", "3a", 0, 0, 0.2461], ["S", "3a", 0, 0, 0.4483], ["S", "3a", 0, 0, 0.8472]], "relaxed_in": "r²SCAN+rVV10", "starting_structure": "a calculated one from the Alexandria database"}, "ground_state": {"method": "r²SCAN+rVV10", "program": "our DFT code", "energy_above_hull_meV_per_atom": 7, "magnetic_order": "none"}, "notes_on_the_results": {"notes": ["Charges from +1 to −1 were calculated, in a supercell of 70 atoms whose images lie 11.0 Å apart. There, at one k-point, VASP relaxed ten defect structures with PBEsol, and then, with r²SCAN+rVV10, the best at each charge that the defect held. A relaxation stops, often at its first step in the second functional, once it is predicted to gain under 4 meV more in the first or 8 meV in the second, and that gain is counted. One that runs out of steps may have up to 50 meV left. The size correction (after Kumagai and Oba) uses a static permittivity of 9.1 to 9.2 by axis. Of three sites it is on the one that is lowest at a charge of −1, by 0.02 and 0.07 eV in PBEsol. Its other charges were started only there, and on another site its levels may differ. Of the five sites that Cd has, only three were calculated.", "VASP then ran HSE06 on three of the defect's structures and on the perfect cell, with the atoms held. Those are the states that were stable in r²SCAN or might become so, and the hybrid hasn't tested any other charge. The valence-band top is the perfect cell's highest level, moved by r²SCAN's step from its k-point to the true top, and the gap of 1.7 eV is HSE06's by our DFT code.", "As the Fermi level rises through the gap, the defect's charge goes from +1 to 0, then −1. (+1/0) lies 0.10 eV above the valence-band top and 1.62 eV below the conduction-band bottom. (0/−1) is shallow: no deeper state of its hole was found, and a hydrogen-like model with a calculated band mass of 0.85 free-electron masses binds it by roughly 0.14 eV.", "Counting from the valence-band top, the study from r²SCAN+rVV10's energies, in the same gap, has (0/−1) shallow, about 0.14 eV from its own band's edge by a hydrogen-like model.", "At a charge of −1, it has 4 S at 2.44 to 2.47 Å, where Cd had 4 S at 2.54 Å. At a charge of +1, it has 4 S at 2.32 to 2.43 Å, where Cd had 4 S at 2.54 Å, and lies 0.5 Å off the site, and 2 S atoms have moved 1.0 to 1.1 Å off their sites.", "In HSE06 some of the charge is in a band at a charge of 0, so that state is left out.", "These further numbers aren't settled. A state at a charge of 0 isn't counted, since some of the charge is in a band. If it is counted, then by HSE06's own states, at +1, 0 and −1, the metastable (0/−1) lies 0.12 eV above the valence-band top. The energy of so spread a hole depends on the cell. At its one k-point, the perfect crystal's highest filled level lies 0.12 eV below the valence-band top, and the hole gains up to 0.07 eV by exchange with itself.", "A shallow level's depth isn't the hybrid's own, since the model takes its mass and permittivity from the study in r²SCAN. The level (+1/0) lies so near the valence-band top that the charge +1 may not be stable."]}, "run_times": {"this_property": ["Our DFT code, r²SCAN single point, 2 runs (10 atoms): 5 s (49 k-points) and 12 s (196 k-points) on 4 vCPUs (Intel Xeon).", "Our DFT code, r²SCAN single point with band energies, 3 runs (10 atoms): from 11 s (100 k-points, bands at 4 k-points) to 26 s (49 k-points, bands at 3 k-points) on 4 vCPUs (Intel Xeon), summing to 53 s.", "Our DFT code, HSE06 single point (10 atoms, 100 k-points): 60 s on 16 vCPUs (Intel Xeon).", "Our DFT code, r²SCAN DFPT Γ-point phonons, permittivity and Born charges with their ground state (10 atoms, 121 k-points, 864-point k-mesh for the field's response in a reduced basis): 24 min on 16 vCPUs (Intel Xeon).", "pydefect, finite-size charge corrections, 14 runs: 2 to 4 s each on 4 vCPUs (Intel Xeon), summing to 34 s.", "Its runs, timed or not, include those on the perfect crystal, and the semilocal search for the defect's structures."]}}